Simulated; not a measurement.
{"formula": "Mg2Co3O8", "space_group": "P-1", "property": "surface energy and band edges", "of": {"face": "(0 0 1)", "termination": "Mg, with 4 O at 1.10 Å beneath it as cut"}, "method": {"name": "r²SCAN+U (U = 2.3 eV on Co) on a slab, with HSE06 for the band edges that are marked so", "program": "dft", "known_error": "Magnets with a gap are untested, and on ten faces of other crystals ionisation energies were on average 0.8 eV too low in r²SCAN and 0.4 eV off in HSE06, and up to 1.7 and 1.1 too low. No slab in those tests had a U."}, "notes": ["The slab was started in the crystal's magnetic order, and no other was tried at the face.", "The band edges are the crystal's own, and leave out the face's states in the gap.", "The moments are sizes, for each element's outermost atoms, however deep those lie. Each is within a sphere whose radius is about 0.4 of its atom's shortest bond, so a change in that bond at the face changes the value by that alone.", "The cut breaks 22.5 Mg–O (2.16 to 2.20 Å) bonds per nm², for the two new faces together.", "The slab is bare and stoichiometric. A learned potential (PET-OMat) chose its cut and starting positions, from which r²SCAN+U relaxed it, with its middle held. A reconstruction may have been missed.", "The remaining notes are on the crystal's structure and ground state.", "In our tests on oxides, the gap in r²SCAN with a U missed measured ones by 0.5 eV on average, and was about as often too wide as too narrow.", "r²SCAN+U can choose the wrong magnetic order, or give one to a crystal that really has none.", "With a U, an order of the d orbitals can distort a crystal far more than it really does."], "caution": "Some of these results are doubtful; see the notes after them.", "structure": {"cell": {"a": 4.752, "b": 5.6, "c": 5.744, "alpha": 61.2, "beta": 72.34, "gamma": 89.64}, "sites": [["Mg", "2i", 0.1602, 0.7207, 0.5518], ["Co", "1a", 0, 0, 0], ["Co", "2i", 0.4954, 0.2587, 0.9977], ["O", "2i", 0.0975, 0.6644, 0.2201], ["O", "2i", 0.1007, 0.1161, 0.2225], ["O", "2i", 0.4147, 0.1, 0.79], ["O", "2i", 0.4356, 0.5967, 0.7877]], "relaxed_in": "r²SCAN+U (U = 2.3 eV on Co)", "starting_structure": "a calculated one from the Materials Project", "slab": {"atoms": 130, "thickness_A": 23.6, "surface_cell": {"a": 4.75, "b": 11.2, "gamma": 90.4}}}, "values": {"surface_energy_J_per_m2": 0.96, "ionisation_energy_eV": 6.92, "electron_affinity_eV": 5.4, "ionisation_energy_hse06_eV": 7.69, "electron_affinity_hse06_eV": 5.14, "gap_at_face_eV": 1.26, "filled_surface_states_above_valence_top_eV": 0.26, "tensile_surface_stress_averaged_over_directions_N_per_m": -3.0, "outer_atoms_move_out_from_slab_middle_A": {"Mg": {"least": -1.59, "greatest": -0.5}}, "moment_within_spheres_of_topmost_atoms_μB": {"Co": 0.89}, "their_moment_within_spheres_in_the_crystal_μB": {"Co": 0.83}}, "ground_state": {"method": "r²SCAN+U", "program": "dft", "energy_above_hull_meV_per_atom": 90, "magnetic_order": "antiferromagnetic"}, "notes_on_the_results": {"notes": ["Relaxing moves Mg atoms by up to 1.6 Å, so the values are of a face that has rearranged, and may no longer end as it was cut.", "In HSE06 the crystal and the slab may have their open shells in different states, so its band edges are less sure.", "In the slab's middle, the orbitals that have a U started from the crystal's own filling. Near its faces they went on from a thinner slab's, which had started from that too. The free atoms were slightly shaken. Some or all of the outer Co ions ended in another filling than the crystal's. The outer ions' other fillings weren't searched, and one may lie lower.", "The remaining notes are on the crystal's structure and ground state.", "The crystal's relaxation began in space group C2/m with 13 atoms in the primitive cell, and didn't keep that symmetry.", "Another structure of this formula, one from the Materials Project in space group P6_3mc, lies 12 meV per atom below the crystal."]}, "run_times": {"this_property": ["The learned potential PET-OMat, first guess at the structure, which DFT may not use (26 atoms): 15 s on 4 vCPUs (AMD EPYC).", "The learned potential PET-OMat, screening and relaxations of candidate slabs, 4 runs: from 42 s (at most 96 atoms, 1 face) to 7.0 min (at most 200 atoms, 8 faces) on 16 vCPUs, summing to 14 min.", "r²SCAN+U relaxation in a fixed cell, 9 runs (spin-polarised): from 30 s (26 atoms, 60 k-points, 7 steps) to 11 min (130 atoms, 8 k-points, cell with vacuum, 6 steps) on 16 vCPUs, summing to 37 min.", "r²SCAN+U single point, 12 runs (spin-polarised): from 14 s (26 atoms, 60 k-points) to 6.5 min (130 atoms, 10 k-points, cell with vacuum) on 16 vCPUs (Intel Xeon), summing to 25 min.", "r²SCAN+U single point with band energies, 4 runs (spin-polarised): from 16 s (26 atoms, 30 k-points, bands at 1 k-point) to 22 min (130 atoms, 10 k-points, bands at 22 k-points, cell with vacuum) on 16 vCPUs (Intel Xeon), summing to 53 min.", "HSE06 single point with band energies (26 atoms, 30 k-points, bands at 6 k-points, spin-polarised): 3.0 min on 16 vCPUs (Intel Xeon).", "HSE06 single point, with its SCF unconverged (78 atoms, 6 k-points, spin-polarised, cell with vacuum): 24 min on 32 vCPUs (Intel Xeon).", "HSE06 single point, with its SCF unconverged, 2 runs (spin-polarised, cell with vacuum): 8.0 min (52 atoms, 9 k-points) and 37 min (78 atoms, 6 k-points) on 16 vCPUs (Intel Xeon).", "HSE06 single point (78 atoms, 6 k-points, spin-polarised, cell with vacuum): 4.1 h on 32 vCPUs (Intel Xeon).", "HSE06 single point (52 atoms, 9 k-points, spin-polarised, cell with vacuum): 98 min on 16 vCPUs (Intel Xeon).", "HSE06 single point, unfinished (78 atoms, 6 k-points, spin-polarised, cell with vacuum): 17 h on 16 vCPUs (Intel Xeon).", "Together these used 483 vCPU-hours.", "These runs were for 3 cuts of its faces together."]}}